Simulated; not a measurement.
{"formula": "LiTl2ScCl6", "space_group": "Fm-3m", "property": "relaxed structure and formation energy", "method": {"name": "r²SCAN+rVV10", "program": "our DFT code"}, "notes": ["A learned potential took the relaxation's first steps, and DFT finished it. No distortion of lower symmetry was looked for, except any that an order of spins or orbitals brings, so the crystal may be unstable against one.", "The values with spin–orbit coupling rest on a further run, with no atom moved. All the others leave it out. In our tests on six compounds, our DFT code and VASP differed by 0.01 eV per atom on average in the coupling's effect on the formation energy.", "The hull is built from a list of measured and predicted phases of these elements, in the same method. Most of those were relaxed by a learned potential and then loosely by DFT, which in a few left the potential's cell as it was.", "In our tests the cohesive energies of 22 transition metals missed by 0.4 eV per atom on average, and a compound carries its elements' errors in proportion.", "Without spin–orbit coupling, which lowers free atoms of Tl, Pb, Bi and Po, the cohesive energy is too high.", "The formation energy is relative to bcc Li, hcp Tl, hcp Sc (ferromagnetic in r²SCAN+rVV10, unlike the real metal; the moments lower that metal by about 40 meV per Sc atom) and Cl₂ molecules.", "Our list of phases has no other structure of this formula, so none was compared.", "The relaxed crystal is itself among the listed phases, one from the Materials Project.", "The gap of a halide in r²SCAN+rVV10 is typically 25 to 35% too narrow, by our tests."], "values": {"formation_energy_eV_per_atom": -1.954, "energy_above_hull_meV_per_atom": 0, "cohesive_energy_eV_per_atom": 3.8, "band_gap_eV": 4.19, "gap_is_direct": true, "least_direct_gap_eV": 4.19, "density_g_per_cm3": 4.58, "volume_Å3_per_atom": 24.43, "magnetic_order": "none", "formation_energy_with_spin_orbit_eV_per_atom": -1.915, "band_gap_with_spin_orbit_eV": 4.13, "least_direct_gap_with_spin_orbit_eV": 4.14, "dimensions_of_bonding": 3, "is_polar": false, "nearest_neighbours_Å": {"Sc–Cl": 2.47, "Li–Cl": 2.5, "Tl–Cl": 3.51}, "neighbours": {"Li": "6 Cl at 2.50 Å [LiCl₆ octahedron]", "Tl": "12 Cl at 3.51 Å [TlCl₁₂ cuboctahedron]", "Sc": "6 Cl at 2.47 Å [ScCl₆ octahedron]", "Cl": "1 Sc at 2.47 Å, 1 Li at 2.50 Å and 4 Tl at 3.51 Å"}, "lowest_mixture_of_other_formulas": [{"formula": "Tl3ScCl6", "space_group": "P4_2/m", "share_of_atoms": 0.667, "formation_energy_eV_per_atom": -1.779, "structure_is_by_analogy": true}, {"formula": "LiCl", "space_group": "Fm-3m", "share_of_atoms": 0.2, "formation_energy_eV_per_atom": -2.126, "structure_is_from": "the Materials Project"}, {"formula": "ScCl3", "space_group": "R-3", "share_of_atoms": 0.133, "formation_energy_eV_per_atom": -2.51, "structure_is_from": "the Materials Project"}], "energy_above_that_mixture_meV_per_atom": -8}, "measured": ["Measured on Tl2LiScCl6 (phase not stated): density 4.43 g/cm³ (single crystal, undoped)."], "structure": {"cell": {"a": 9.924}, "sites": [["Li", "4a", 0, 0, 0], ["Tl", "8c", 0.25, 0.25, 0.25], ["Sc", "4b", 0.5, 0.5, 0.5], ["Cl", "24e", 0.2514, 0, 0]], "relaxed_in": "r²SCAN+rVV10", "before_relaxation": {"source": "a calculated one from the Materials Project", "space_group": "Fm-3m", "cell": {"a": 10.15}, "sites": [["Li", "4a", 0, 0, 0], ["Tl", "8c", 0.25, 0.25, 0.25], ["Sc", "4b", 0.5, 0.5, 0.5], ["Cl", "24e", 0.2542, 0, 0]]}}, "notes_on_the_results": {"notes": ["Through its 6 Cl, Li shares faces with 8 Tl, and corners with 6 Sc. Through its 12 Cl, Tl shares faces with 4 Li, 6 Tl and 4 Sc, and corners with 12 Tl. Through its 6 Cl, Sc shares faces with 8 Tl, and corners with 6 Li.", "No moments survive from a start with parallel spins.", "The band gap is direct, at Γ. The valence bands are as high at X, to within 0.01 eV."], "on_the_method": {"known_error": "On compounds with a large volume per atom in our tests, it missed measured formation enthalpies by 0.06 eV per atom and volumes by 1.7% on average. Its competing phases and elements may have used any of our builds. Put on one zero, their energies agreed within 0.13 meV per atom in nine of ten, but about one magnetic run in fifty ended in another state."}}, "run_times": {"relaxation_and_ground_state": ["Our DFT code, r²SCAN+rVV10 single point, 2 runs (10 atoms): 5 s (3×3×3 k-mesh) and 9 s (4×4×4 k-mesh, spin-polarised) on 4 vCPUs (AMD EPYC).", "Our DFT code, r²SCAN+rVV10 relaxation (10 atoms, 4×4×4 k-mesh, 6 steps): 12 s on 4 vCPUs (AMD EPYC).", "Our DFT code, r²SCAN+rVV10 relaxation (10 atoms, 6×6×6 k-mesh, 2 steps): 6 s on 16 vCPUs (AMD EPYC).", "Our DFT code, r²SCAN+rVV10 single point with band energies, 2 runs (10 atoms, 4×4×4 k-mesh): 6 s (bands at 5 k-points) and 8 s (bands at 20 k-points) on 4 vCPUs (AMD EPYC).", "Our DFT code, r²SCAN+rVV10+SOC single point with band energies (10 atoms, 3×3×3 k-mesh, bands at 5 k-points): 9 s on 4 vCPUs (AMD EPYC).", "Together these used 4.9 vCPU-minutes."]}}